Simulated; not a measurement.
{"formula": "Ba2AlNbO6", "space_group": "Fm-3m", "property": "point defect", "of": {"defect": "Tm on Ba's site"}, "method": {"name": "HSE06 supercell at one k-point, with the atoms held where r²SCAN left them after a search in PBEsol, and corrected for its size, with the 4f electrons of Tm held in the core, as many as Tm³⁺ has", "program": "VASP 6.6.1, with our DFT code for the band gap and the permittivities, and pydefect 0.10.1 for the correction", "known_error": "This sort of defect wasn't checked systematically, but donors' levels deeper than 0.1 eV were 0.3 eV from measured ones on average, and anion vacancies' 0.5 eV; any level at which the 4f shell of Tm gains or loses an electron is missing, and so is any charge that needs one."}, "notes": ["Charges from +1 to −1 were calculated, in a supercell of 60 atoms whose images lie 9.8 Å apart. There, at one mean-value k-point, away from Γ, VASP relaxed ten defect structures with PBEsol, and then, with r²SCAN, the best at each charge that the defect held. A relaxation stops, often at its first step in the second functional, once it is predicted to gain under 4 meV more in the first or 8 meV in the second, and that gain is counted. One that runs out of steps may have up to 50 meV left. The size correction (after Kumagai and Oba) uses a static permittivity of 28.", "Only the nearest neighbours are listed, so longer bonds may be left out.", "In such a compound of Nb, HSE06's gap may be too wide as well as too narrow, and the levels' depths err with it.", "The remaining notes are on the crystal's structure and ground state.", "In a wide-gap oxide of Ti, V, Nb, Ta, Mo or W, the gap in r²SCAN is typically 0 to 15% below the measured edge of absorption, by our tests."], "caution": "Some of these results are doubtful; see the notes after them.", "structure": {"cell": {"a": 7.976}, "sites": [["Ba", "8c", 0.25, 0.25, 0.25], ["Al", "4a", 0, 0, 0], ["Nb", "4b", 0.5, 0.5, 0.5], ["O", "24e", 0.2476, 0, 0]], "relaxed_in": "r²SCAN", "starting_structure": "a calculated one from the Alexandria database"}, "values": {"host_band_gap_eV": 4.49, "stable_charges": [1, 0], "further_charges_may_be_stable": true, "transition_levels": [{"charges": "+1/0", "above_valence_band_eV": 3.89, "below_conduction_band_eV": 0.59}]}, "ground_state": {"method": "r²SCAN", "program": "our DFT code", "energy_above_hull_meV_per_atom": 10, "magnetic_order": "none"}, "notes_on_the_results": {"notes": ["VASP then ran HSE06 on two of the defect's structures and on the perfect cell, with the atoms held. Those are the states that were stable in r²SCAN or might become so, and the hybrid hasn't tested any other charge. The valence-band top is the perfect cell's highest level, moved by r²SCAN's step from its k-point to the true top, and the gap of 4.5 eV is HSE06's by our DFT code.", "As the Fermi level rises through the gap, the defect's charge goes from +1 to 0. (+1/0) lies 3.89 eV above the valence-band top and 0.59 eV below the conduction-band bottom. No negative state was found to be stable in the gap (but no starting structure put a second electron into the first one's distortion).", "Counting from the valence-band top, the study from r²SCAN's energies, in the same gap, has (+1/0) at 3.81 eV. That study's energy at a charge of 0 isn't plain r²SCAN's, whose self-interaction tends to spread a carrier. The trapped electron's energy is taken from its orbital, as calculated in the same structure without that carrier.", "At a charge of +1, it has 8 O at 2.30 to 2.77 Å, where Ba had 12 O at 2.82 Å (of which 4 O are now 3.22 Å away), and lies 0.5 Å off the site. At a charge of 0, with one unpaired electron and 83% of the atoms' spin on one Nb, it has 8 O at 2.24 to 2.89 Å, where Ba had 12 O at 2.82 Å (of which 4 O are now 3.20 to 3.27 Å away), and lies 0.6 Å off the site.", "With self-interaction taken out, the study in r²SCAN traps an electron 0.68 eV from the conduction-band bottom, at a charge of 0. Methods can differ by half an eV or more on such a carrier, even on one structure.", "The 4f electrons of Tm are held in the core, so any band edge, level or trapping that they would bring is left out. At a charge of −1 the extra electrons spread widely from each of the search's usual starting structures that settled in PBEsol, whose conduction band lies too low. So three distorted starting structures were relaxed again at a k-point where that band lies 0.05 eV higher. None gave a settled structure with those electrons localised in the gap. A DX centre isn't ruled out."]}, "run_times": {"this_property": ["Our DFT code, r²SCAN single point (10 atoms, 4×4×4 k-mesh): 4 s on 4 vCPUs (AMD EPYC).", "Our DFT code, HSE06 single point (10 atoms, 4×4×4 k-mesh): 10 s on 16 vCPUs (AMD EPYC).", "Our DFT code, r²SCAN single point with band energies (10 atoms, 5×5×5 k-mesh, bands at 4 k-points): 6 s on 4 vCPUs (AMD EPYC).", "Our DFT code, r²SCAN DFPT Γ-point phonons, permittivity and Born charges with their ground state (10 atoms, 4×4×4 k-mesh, further k-points of its own for the field's response): 22 s on 4 vCPUs (AMD EPYC).", "pydefect, finite-size charge corrections, 20 runs: 2 to 3 s each on 4 vCPUs, summing to 43 s.", "Its runs, timed or not, include those on the perfect crystal, and the semilocal search for the defect's structures."]}}